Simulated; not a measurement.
{"formula": "Sc4BS3", "space_group": "Cmmm", "property": "Bader charges", "method": {"name": "r²SCAN, with Bader's analysis of the density", "program": "our DFT code", "known_error": "In our tests on over 100 crystals, our DFT code's and VASP's mean charges of an element differed by 0.01 e in the median, and by about 0.3 e at most, in perchlorates, where our DFT code's match a calculation with all the electrons."}, "notes": ["Sites are numbered by element in the order of the structure's list, and are given only where an element's atoms differ by 0.05 e or more.", "A Bader charge is not an oxidation state: in a salt it's usually smaller, and in an alloy it also counts how the atoms share the space.", "Our own script averages the atoms' charges, and gives any maximum of the density on a bond between two like atoms of a non-metal or metalloid to those atoms.", "Electrons between the atoms, as in an electride, count as an atom's unless the density has a maximum there."], "values": {"mean_charges_e": {"Sc": 1.67, "B": -2.21, "S": -1.49}, "charges_of_unlike_sites_e": {"S1": -1.44, "S2": -1.52}, "mean_basin_volumes_Å3": {"Sc": 10.5, "B": 21.5, "S": 24.6}}, "structure": {"cell": {"a": 7.364, "b": 10.317, "c": 3.617}, "sites": [["Sc", "4g", 0.2754, 0, 0], ["Sc", "4j", 0, 0.2687, 0.5], ["B", "2c", 0.5, 0, 0.5], ["S", "2d", 0, 0, 0.5], ["S", "4e", 0.25, 0.25, 0]], "relaxed_in": "r²SCAN", "starting_structure": "a calculated one from the Alexandria database"}, "ground_state": {"method": "r²SCAN", "program": "our DFT code", "energy_above_hull_meV_per_atom": 21, "magnetic_order": "none"}, "run_times": {"this_property": ["Our DFT code, r²SCAN single point with Bader charges (8 atoms, 660 k-points): 20 s on 4 vCPUs (AMD EPYC)."]}}